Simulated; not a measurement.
{"formula": "La6InGa", "space_group": "P4/mmm", "property": "optical response and colour of a metal", "method": {"name": "r²SCAN", "program": "dft", "known_error": "In our tests on 21 metals, its reflectance near 633 nm missed the measured one by 4 percentage points in the median, but by 19 to 28 in copper, TiN and AuAl₂, and in an earlier test by 38 in VN."}, "notes": ["The spectrum is that of independent particles, without local fields or spin–orbit coupling. The free electrons' damping isn't calculated, but taken as 0.1 eV. The transitions between bands are smeared by 0.1 eV, and their lifetimes, which would smooth peaks and dips, are left out.", "A reflectance is a flat surface's at normal incidence, and the colour is that of its mirror reflection in daylight. They and ε are means over polarisations. The film is free-standing and has that mean ε, and the sunlight is AM1.5G. The sphere is far smaller than the wavelength, and a value for a range is a mean over photon energy.", "These are the figures of the magnetic order that is given, and can change much with that order. The plasma energy and colour can be far off if the moments are false. r²SCAN misplaces the f levels of La, so the transitions from or to them are unreliable.", "The lowest plasmon is taken as the first energy at which ε₁ rises through zero with an ε₂ under 2, or under 5 if that zero is sharp. The strongest peak of energy loss can lie far higher. Over 8 eV ε₁ often grazes zero, so the plasmon can be many eV wide, and another zero could have counted. Its energy hasn't been tested against measurement."], "caution": "The crystal's structure or ground state is in some doubt; see the notes after the results.", "structure": {"cell": {"a": 5.012, "c": 10.008}, "sites": [["La", "1a", 0, 0, 0], ["La", "1b", 0, 0, 0.5], ["La", "4i", 0, 0.5, 0.2574], ["In", "1c", 0.5, 0.5, 0], ["Ga", "1d", 0.5, 0.5, 0.5]], "relaxed_in": "r²SCAN", "starting_structure": "a calculated one from the Alexandria database"}, "values": {"unscreened_plasma_energy_of_free_electrons_eV": 3.61, "polarisation_of_plasmon_and_onset": "none, as they are those of the mean ε", "lowest_plasmon_eV": 9.9, "interband_onset_eV": null, "reflectance_percent": {"450 nm": 65, "550 nm": 69, "633 nm": 68, "650 nm": 67}, "permittivity_at_633_nm": {"ε1": -12, "ε2": 29}, "interband_ε2": {"0.5 eV": 54, "0.75 eV": 45, "1 eV": 47, "1.25 eV": 41, "1.5 eV": 37, "2 eV": 27, "3 eV": 8.8, "5 eV": 6.9}, "plasmonic_quality_−ε1/ε2_at_633_nm": 0.43, "colour_CIELAB": {"L*": 86, "a*": -1, "b*": 3, "C*": 3}, "sunlight_absorbed_by_an_opaque_piece_percent": 33, "daylight_through_a_10_nm_film_percent": 19, "width_of_hyperbolic_range_eV": 0.0, "absorption_of_a_small_sphere_in_water_um2_per_um3": {"400 to 700 nm": 16, "700 to 1350 nm": 3.7}, "mean_interband_ε2_from_800_to_2500_nm": 44}, "ground_state": {"method": "r²SCAN", "program": "dft", "energy_above_hull_meV_per_atom": 41, "magnetic_order": "ferromagnetic", "kind_of_order_is_decided_in_this_method": false}, "notes_on_the_results": {"notes": ["The mean ε₁ first rises through zero at 0.83 eV, but with an ε₂ of 46 that is too damped to count as a plasmon. The lowest zero that is sharp, or has little loss, is the plasmon at 9.90 eV.", "Up to 8 eV, the mean ε₂ of the transitions between bands has a local peak of 9.5 at 4.1 eV. It is already over 1 at 0.3 eV, the lowest energy that is looked at, so no onset is given. A clear window, in which it stays under 1 just above the plasmon, is looked for only where the plasmon lies under 5 eV.", "Between 0.5 and 5 eV, a small sphere of it in water absorbs with its most prominent peak at 3.57 eV, where its cross-section for each volume is 56 μm² per μm³ and ε is −2.9 + 6.8i. By 5 eV that cross-section has risen further, to 76. The sphere's plasmon needs ε₁ near −3.5 and a small ε₂.", "The remaining notes are on the crystal's structure and ground state.", "The magnetic order is undecided, since the lowest states are too close to rank with confidence. DFT often gives a metal weak moments that the real one lacks, so this one's may not be real."]}, "run_times": {"this_property": ["r²SCAN single point with independent-particle optics (8 atoms, 384 k-points, 192-point k-mesh for the optics, 188 bands, k·p interpolation between the k-points, spin-polarised): 3.8 min on 4 vCPUs (AMD EPYC)."]}}